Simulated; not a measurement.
{"formula": "Sr0.3Ba2.7V2O8", "space_group": "R-3m", "property": "random alloy", "of": {"alloy": "(Sr1-xBax)3V2O8", "x": 0.9}, "method": {"name": "r²SCAN on a special quasirandom cell of 130 atoms, at 0 K and without the entropy of mixing; the gap is HSE06's without spin–orbit coupling, self-consistent on one k-point, plus what a dense mesh adds in the end members, and with degenerate band edges averaged", "program": "The DFT code, and icet 4.0 for the arrangement"}, "notes": ["A point with no name holds a band edge of an end member, and in the alloy may lie on a valley's slope.", "In our tests two codes' mixing energies differed by up to 1.3 meV per atom, which here would be 0.06 eV in the interaction parameter.", "The cell holds only 3 Sr atoms, so it is a rough stand-in for a random alloy, above all for the bowing.", "The distances are means over each shared site's 6 or 10 nearest atoms.", "Sr could take 2 kinds of site, and which it prefers wasn't sought.", "The formation energy is relative to bcc Ba, fcc Sr (ferromagnetic in r²SCAN, unlike the real metal; the moments lower that metal by about 8 meV per Sr atom), bcc V and O₂ molecules.", "Coordinates of k are in the reciprocal axes of the conventional cell."], "values": {"band_gap_eV": 5.37, "band_gap_with_spin_orbit_eV": 5.36, "gap_type": "indirect", "valence_top_at": "zone-boundary point k = (0, 0, 1.5)", "conduction_bottom_at": "zone-boundary point k = (0.5, 0, 0.5)", "least_direct_gap_eV": 5.6, "gaps_to_the_conduction_edge_at_other_points_eV": {"near k = (0.38, 0, 1.13)": 5.45, "Γ": 5.64}, "bowing_at_this_x_eV": 0.06, "end_members_gaps_in_this_structure_eV": {"Sr3V2O8": 5.29, "Ba3V2O8": 5.38}, "mixing_energy_meV_per_atom": 3.1, "interaction_parameter_eV_per_shared_site": 0.147, "formation_energy_eV_per_atom": -3.14, "density_g_per_cm3": 5.1, "volume_Å3_per_atom": 15.71, "volume_above_vegards_law_percent": 0.1, "mean_nearest_neighbour_distances_Å": {"Sr–O": 2.77, "Ba–O": 2.85}}, "structure": {"cell": {"a": 5.775, "c": 21.214}, "sites": [[{"Sr": 0.1, "Ba": 0.9}, "3a", 0, 0, 0], [{"Sr": 0.1, "Ba": 0.9}, "6c", 0, 0, 0.2049], ["V", "6c", 0, 0, 0.407], ["O", "6c", 0, 0, 0.3271], ["O", "18h", 0.1614, 0.8386, 0.5657]], "relaxed_in": "r²SCAN", "starting_structure": "one between the relaxed Sr3V2O8 and Ba3V2O8, both begun in the structure of Sr3V2O8, which is a measured one from the Crystallography Open Database"}, "ground_state": {"method": "r²SCAN", "program": "dft", "energy_above_hull_meV_per_atom": 3}, "notes_on_the_results": {"notes": ["The structure is the supercell's average, in Sr3V2O8's symmetry, and the atoms lie up to 0.21 Å from its sites. A learned potential took the relaxation's first steps, and DFT finished it."], "on_the_method": {"known_error": "In our tests on 35 oxides of early transition metals to which it gave over 4 eV, HSE06's gap was always wider than the measured one, mostly an edge of absorption, by 1.0 eV on average."}}, "run_times": {"this_property": ["r²SCAN single point, 3 runs (13 atoms): from 5 s (245 k-points) to 9 s (80 k-points) on 4 vCPUs, summing to 23 s.", "r²SCAN relaxation (13 atoms, 4×4×4 k-mesh, 7 steps): 12 s on 4 vCPUs (AMD EPYC).", "r²SCAN single point with band energies, 4 runs (13 atoms): from 5 s (4×4×4 k-mesh, bands at 11 k-points) to 6 s (4×4×4 k-mesh, bands at 44 k-points) on 4 vCPUs, summing to 22 s.", "The learned potential PET-OMat, first guess at the structure, which DFT may not use (13 atoms): 11 s on 4 vCPUs (AMD EPYC).", "r²SCAN single point, 3 runs (13 atoms): from 8 s (196 k-points) to 13 s (80 k-points) on 4 vCPUs (AMD EPYC), summing to 30 s.", "r²SCAN relaxation (13 atoms, 50 k-points, 6 steps): 10 s on 4 vCPUs (AMD EPYC).", "r²SCAN relaxation (130 atoms, 2×2×2 k-mesh, 4 steps): 2.8 min on 16 vCPUs (Intel Xeon).", "r²SCAN single point with band energies, 4 runs (13 atoms): from 7 s (10 k-points, bands at 4 k-points) to 11 s (4×4×4 k-mesh, bands at 38 k-points) on 4 vCPUs (AMD EPYC), summing to 39 s.", "r²SCAN single point with band energies (130 atoms, 1 k-point, bands at 8 k-points): 51 s on 16 vCPUs (AMD EPYC).", "The learned potential PET-MAD, relaxations of the shaken end members, with the choice of their supercell (130 atoms): 3.1 min on 4 vCPUs (AMD EPYC).", "HSE06 single point with band energies, 2 runs (13 atoms, bands at 4 k-points): 14 s (36 k-points) and 27 s (10 k-points) on 16 vCPUs (AMD EPYC).", "HSE06 single point with band energies, 2 runs (13 atoms, bands at 4 k-points): 12 s (25 k-points) and 27 s (10 k-points) on 16 vCPUs (AMD EPYC).", "icet and the learned potential PET-MAD, search for a special quasirandom structure, and its relaxation to start DFT from (130 atoms): 2.9 min on 4 vCPUs (AMD EPYC).", "r²SCAN+SOC single point with band energies (13 atoms, 10 k-points, bands at 4 k-points): 10 s on 4 vCPUs (Intel Xeon).", "r²SCAN+SOC single point with band energies (13 atoms, 10 k-points, bands at 4 k-points): 15 s on 4 vCPUs (AMD EPYC).", "HSE06 single point with unfolded bands (130 atoms, 1 k-point, bands at 4 k-points): 33 min on 32 vCPUs (AMD EPYC).", "Together these used 20 vCPU-hours.", "Its runs, timed or not, include those on its pure end members."]}}